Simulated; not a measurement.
{"formula": "Bi2SF4", "space_group": "P4_2/mnm", "property": "dielectric response", "method": {"name": "r²SCAN perturbation theory, at 0 K", "program": "dft", "known_error": "In our tests of r²SCAN on salts of Pb or Bi, without spin–orbit coupling, no electronic permittivity under 10 was compared with a measurement."}, "notes": ["The indices and the reflectance, at normal incidence, hold well below the gap and above the vibrations, and the polarisability is by Clausius and Mossotti's relation. A single permittivity is a mean over directions, and the single index and the reflectance follow from the mean electronic permittivity. The principal indices are listed lowest first, and the birefringence is their spread.", "Tensors have x along a and y in the plane of a and b, and a Born tensor is that of the atom at its site's listed position, with a row for each direction of the field.", "The listed frequencies are harmonic, at Γ and transverse, with each degenerate set given once, and a negative one is imaginary. Stability away from Γ wasn't calculated.", "The remaining notes are on the crystal's structure and ground state.", "Without spin–orbit coupling, the gap in r²SCAN of a compound of Pb, Bi or Po can be far wider than the real one, as it is in PbTe and Bi₂Te₃.", "With spin–orbit coupling a gap in r²SCAN is usually too narrow, so it needn't be nearer the real one than the gap without."], "structure": {"cell": {"a": 7.305, "c": 3.895}, "sites": [["Bi", "4f", 0.2839, 0.2839, 0], ["S", "2a", 0, 0, 0], ["F", "8i", 0.1642, 0.5899, 0]], "relaxed_in": "r²SCAN", "starting_structure": "a calculated one from the Alexandria database"}, "values": {"static_permittivity": null, "electronic_permittivity": 7.35, "ionic_permittivity": null, "refractive_index": 2.71, "principal_refractive_indices": [2.531, 2.798, 2.798], "birefringence": 0.267, "reflectance_below_the_gap": 0.213, "electronic_polarisability_Å3_per_formula_unit": 16.9, "static_permittivity_tensor": null, "electronic_permittivity_tensor": [[7.83, 0, 0], [0, 7.83, 0], [0, 0, 6.4]], "born_charges_e": [{"site": "Bi", "mean": 5.89, "tensor": [[5.86, 1.5, 0], [1.5, 5.86, 0], [0, 0, 5.96]]}, {"site": "S", "mean": -3.94, "tensor": [[-4.46, -0.06, 0], [-0.06, -4.46, 0], [0, 0, -2.88]]}, {"site": "F", "mean": -1.96, "tensor": [[-1.02, 0.62, 0], [0.39, -2.6, 0], [0, 0, -2.26]]}], "infrared_active_frequencies_cm-1": [-89, -70, 112, 178, 203, 229, 256, 292, 347], "permittivity_that_each_adds": null, "other_optical_frequencies_cm-1": [-31, 22, 31, 59, 125, 143, 167, 169, 203, 204, 207, 219, 230, 257, 263, 282, 312, 315, 374, 394], "highest_polar_longitudinal_frequency_cm-1": 364}, "ground_state": {"method": "r²SCAN", "program": "dft", "energy_above_hull_meV_per_atom": 52, "magnetic_order": "none"}, "notes_on_the_results": {"notes": ["The static permittivity is too unsure to count as a result. A vibration at Γ is imaginary, at 89i cm⁻¹, so in r²SCAN the crystal would distort, unless zero-point motion or heat holds it. The ions' response holds only at a minimum. Moving the atoms along the vibration at 89i cm⁻¹ would lower the space group to Amm2 or Pmn2_1, or further, depending on how its components are combined. From the electrons and the real vibrations alone, the static permittivity would be 13.8 in the plane of a and b and 6.85 along c, with a mean of 11.5. That leaves out a polar vibration that came out imaginary or at zero, so a real crystal's value may be far higher for a field along that vibration's dipole.", "The lowest optical vibration's kinetic energy is 45% S, 29% Bi and 26% F, and the highest one's 100% F.", "The structure's symmetry forbids piezoelectricity."]}, "run_times": {"this_property": ["r²SCAN DFPT Γ-point phonons, permittivity and Born charges with their ground state (14 atoms, 72 k-points, 396-point k-mesh for the density and further k-points of its own for the field's response): 81 s on 16 vCPUs (Intel Xeon)."]}}